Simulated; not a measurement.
{"formula": "ZrRuPtIn", "space_group": "F-43m", "property": "magnetic ground state among collinear orders", "method": {"name": "r²SCAN", "program": "dft", "known_error": "On metals with no moment on V to Ni or in an f shell in our tests, it told rightly whether a magnet has a net moment or is an antiferromagnet in 4 of 7, gave moments to 7 of 18 that have no magnetic order, and made weak magnets' moments several times too large. Its competing phases and elements may have used any of our builds. Put on one zero, their energies agreed within 0.13 meV per atom in nine of ten, but about one magnetic run in fifty ended in another state."}, "notes": ["The moments are spins alone, and a site's is that within a sphere whose radius is about 0.4 of its atom's shortest bond.", "The values with spin–orbit coupling rest on a further run, with no atom moved and the spins started along c. All the others leave it out.", "The magnetic orders were compared without spin–orbit coupling, which is strong on Ru, and can change which is lowest.", "r²SCAN can give a metal moments that are too large, or that the real one lacks, and can choose the wrong order."], "caution": "Some of these results are doubtful; see the notes after them.", "values": {"magnetic_order": "antiferromagnetic", "kind_of_order_is_decided_in_this_method": true, "net_moment_μB_per_formula_unit": 0.0, "site_moments_μB": {"Ru": [0.84, -0.84], "Pt": [0.08, -0.08]}, "with_spin_orbit": {"sizes_of_spin_moments_μB": {"Ru": 0.83}}, "without_it_on_the_same_k_points": {"sizes_of_spin_moments_μB": {"Ru": 0.84}}, "list_of_orders": [{"order": "the ground state's order (spins opposed in 2/3 of the Ru–Ru pairs at 4.62 Å and none at 6.54 Å)", "energy_meV_per_magnetic_atom": -10.3}, {"order": "parallel spins", "energy_meV_per_magnetic_atom": 0}, {"order": "spins opposed in 2/3 of the Ru–Ru pairs at 4.62 Å and 1/3 at 6.54 Å (0.6 μB on Ru)", "energy_meV_per_magnetic_atom": 27}, {"order": "no moments", "energy_meV_per_magnetic_atom": 60}]}, "structure": {"cell": {"a": 6.536}, "sites": [["Zr", "4a", 0, 0, 0], ["Ru", "4c", 0.25, 0.25, 0.25], ["Pt", "4d", 0.75, 0.75, 0.75], ["In", "4b", 0.5, 0.5, 0.5]], "relaxed_in": "r²SCAN", "starting_structure": "a calculated one from the Alexandria database"}, "ground_state": {"method": "r²SCAN", "program": "dft", "energy_above_hull_meV_per_atom": 74}, "notes_on_the_results": {"notes": ["By their coarse meshes of k-points, the list's energies can be several meV off.", "Spins are opposed in 2/3 of the Ru–Ru pairs at 4.62 Å and in none at 6.54 Å. The spins form alternating (100) layers, 3.3 Å apart.", "This is the lowest state found from five collinear starts. The list's distances and energies, per Ru, are from rougher runs with fewer k-points, on the structure relaxed from parallel spins. With the full k-points, and relaxed only where that promised a gain, this state lies 13.3 meV per Ru below parallel spins. Relaxing this order promised next to no gain, so its structure is the one to which the parallel start relaxed."]}}